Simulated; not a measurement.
{"formula": "ZnP2", "space_group": "P4_32_12", "property": "point defect", "of": {"defect": "interstitial H"}, "method": {"name": "r²SCAN supercell at one k-point, searched from several starting structures in PBEsol, corrected for its size, and set against HSE06's band edges", "program": "VASP 6.6.1, with our DFT code for the band edges and the permittivity, and pydefect 0.10.1 for the correction", "known_error": "This sort of defect wasn't checked systematically, but donors' levels deeper than 0.1 eV were 0.4 eV from measured ones on average, and anion vacancies' 0.6 eV; formation energies were 0.5 eV off for Schottky and Frenkel pairs, nearly all in halides, and a like calculation of neutral oxygen vacancies was 0.8 eV off."}, "notes": ["Charges from +1 to −1 were calculated, in a supercell of 96 atoms whose images lie 10.1 Å apart. There, at one mean-value k-point, away from Γ, VASP relaxed 14 defect structures with PBEsol, and then, with r²SCAN, the best at each charge that the defect held. A relaxation stops, often at its first step in the second functional, once it is predicted to gain under 4 meV more in the first or 8 meV in the second, and that gain is counted. One that runs out of steps may have up to 50 meV left. The size correction (after Kumagai and Oba) uses a static permittivity of 9.5 to 10.2 by axis.", "H₂ is taken as no richer than at 1000 K and 1 bar, and all else is at 0 K.", "Only its likeliest places were calculated, so a lower one may have been missed. Only the nearest neighbours are listed, so longer bonds may be left out.", "The remaining notes are on the crystal's structure and ground state.", "The gap in r²SCAN is typically 20 to 30% too narrow, by our tests."], "structure": {"cell": {"a": 5.059, "c": 18.432}, "sites": [["Zn", "8b", 0.1374, 0.3457, 0.1991], ["P", "8b", 0.0087, 0.0178, 0.374], ["P", "8b", 0.1808, 0.6967, 0.441]], "relaxed_in": "r²SCAN", "starting_structure": "a measured one from the Crystallography Open Database"}, "values": {"host_band_gap_eV": 2.15, "stable_charges": [1, -1], "transition_levels": [{"charges": "+1/-1", "above_valence_band_eV": 1.49, "below_conduction_band_eV": 0.66}], "formation_energy_with_fermi_level_at_valence_band_top_eV": {"+1": 0.54, "0": 2.44, "-1": 3.52}, "formation_energy_with_fermi_level_in_mid_gap_eV": 1.62, "growth_for_these_energies": {"favours_the_defect": "most", "chemical_potentials_from_elements_at_0_K_eV": {"H": -0.71}, "in_equilibrium_with": ["H₂ gas at 1000 K and 1 bar"]}, "capture_of_a_carrier": {"charge_before": -1, "captures": "hole", "zero_phonon_line_eV": 1.08, "relaxation_energy_eV": 0.17, "mean_phonon_energy_meV": 65, "huang_rhys_factor": 2.7, "classical_barrier_to_nonradiative_capture_eV": 1.18, "emission_peak_if_radiative_eV": 0.91, "emission_width_at_300_K_eV": 0.27}}, "ground_state": {"method": "r²SCAN", "program": "our DFT code", "energy_above_hull_meV_per_atom": 0, "magnetic_order": "none"}, "notes_on_the_results": {"notes": ["Aligned by the mean electrostatic potential, HSE06's valence-band top lies 0.30 eV below r²SCAN's, and its conduction-band bottom 0.20 eV above r²SCAN's, whose gap is 1.65 eV with the supercell's settings. Unless it is said below, a deep level stays put while those edges move, so its depth changes by that edge's shift.", "The level (+1/−1) takes more than one electron at once (negative U), and there the charge 0 lies 0.41 eV higher.", "At a charge of +1, it has 1 P at 1.40 Å. At a charge of −1, it has 1 P at 1.50 Å.", "At a charge of −1 the defect can capture a hole from the valence-band top, which frees 1.08 eV. The atoms then move, by 1.7 amu^½ Å in mass-weighted distance, and give 0.17 eV to phonons, so the emission peaks at 0.91 eV. By the forces that set off that motion, the phonons' mean energy is 65 meV, and so the Huang–Rhys factor is 2.7. That makes the band 0.25 eV wide at half its height in the cold, and 0.27 eV at 300 K. The two states' parabolas cross 1.2 eV up, which is the classical barrier to capture without light. Any error in HSE06's gap passes into these energies. This capture is at the level (0/−1), 1.08 eV above the valence-band top and 1.07 eV below the conduction-band bottom. That isn't among the levels above, since the state at a charge of 0 misses being stable by 0.41 eV where it comes nearest. In that state, with one unpaired electron and 59% of the atoms' spin on one P and one H, it has 1 P at 1.48 Å. Stiff modes rule the phonons' mean energy, so the Huang–Rhys factor is a lower bound. In our tests in GaN, this method's emission peaks were 0.15 to 0.9 eV too low.", "H is bonded at −1 as it is at +1, so it isn't a hydride there, and the two electrons are on the host."]}, "run_times": {"this_property": ["Our DFT code, r²SCAN single point (24 atoms, 32 k-points): 16 s on 4 vCPUs (AMD EPYC).", "Our DFT code, HSE06 single point with band energies (24 atoms, 36 k-points, bands at 1 k-point): 2.8 min on 16 vCPUs (AMD EPYC).", "Our DFT code, r²SCAN single point with band energies (24 atoms, 36 k-points, bands at 4 k-points): 17 s on 4 vCPUs (AMD EPYC).", "Our DFT code, r²SCAN DFPT Γ-point phonons, permittivity and Born charges with their ground state (24 atoms, 32 k-points, further k-points of its own for the field's response): 2.4 min on 16 vCPUs (AMD EPYC).", "pydefect, finite-size charge corrections, 15 runs: 2 to 5 s each on 4 vCPUs (AMD EPYC), summing to 62 s.", "Its runs, timed or not, include those on the perfect crystal, and any on an element, but not those behind its hull of competing phases."]}}